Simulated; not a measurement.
{"material": "amorphous Ge₅₀Sb₂₀Te₃₀", "nominal_atomic_percent": {"Ge": 50.0, "Sb": 20.0, "Te": 30.0}, "how_its_cells_were_made": "A learned potential (a NEP) cooled 6 melts of about 100 atoms (starting temperature 1200 K) at 0.7 K/ps, under 0.3 GPa, and another, PET-MAD, annealed them. VASP, in r²SCAN+rVV10 without spin, then relaxed each glass's atoms and volume at 0 K. The melts were cooled under a load, which was chosen to bring six trial glasses near their measured densities. So fast a quench leaves more disorder than a real glass has, and the composition may really crystallise or unmix.", "cell": "Number 6 of 6. One cell's values scatter about the glass's.", "atoms_in_the_cell": {"Ge": 50, "Sb": 20, "Te": 30}, "structure": {"method": "A learned potential's quench, last relaxed in r²SCAN+rVV10 by our DFT code.", "cubic_cell_side_angstrom": 14.301, "positions_angstrom": {"Ge": [[7.18, 3.88, 12.38], [1.56, 3.74, 0.13], [9.09, 1.55, 5.04], [0.13, 11.71, 0.97], [12.85, 0.65, 13.6], [2.63, 1.51, 4.83], [6.25, 8.15, 8.86], [12.16, 0.79, 1.66], [12.86, 9.75, 6.27], [4.45, 5.0, 5.03], [13.19, 1.04, 10.09], [9.66, 8.02, 6.76], [11.86, 13.34, 6.83], [5.59, 13.5, 6.07], [3.82, 13.07, 8.14], [8.23, 12.27, 2.48], [9.5, 12.56, 6.85], [10.17, 9.01, 8.99], [5.32, 0.95, 12.71], [7.99, 2.71, 1.51], [7.63, 7.2, 3.84], [1.36, 13.9, 1.03], [0.83, 9.34, 0.41], [1.5, 12.07, 7.65], [13.67, 5.04, 7.74], [11.88, 7.72, 0.11], [1.87, 7.58, 6.04], [10.5, 5.96, 5.72], [3.14, 11.48, 12.29], [7.27, 7.83, 6.34], [3.97, 9.22, 9.02], [4.74, 3.38, 12.9], [9.52, 10.14, 1.67], [12.91, 5.76, 5.5], [9.02, 11.22, 8.88], [8.84, 11.37, 4.84], [4.39, 1.56, 2.84], [3.64, 13.84, 1.69], [0.91, 1.35, 13.64], [8.16, 5.06, 10.37], [12.45, 13.19, 9.2], [4.45, 13.11, 13.76], [4.31, 11.47, 10.03], [14.17, 11.43, 9.47], [0.8, 12.18, 11.67], [13.97, 7.92, 4.83], [13.52, 2.54, 8.1], [10.6, 9.66, 5.25], [6.39, 5.39, 6.66], [13.0, 11.34, 2.95]], "Sb": [[11.61, 8.9, 2.93], [12.85, 12.25, 13.17], [1.98, 5.75, 8.1], [6.93, 11.66, 10.69], [1.08, 7.53, 2.43], [5.76, 10.88, 2.61], [11.45, 2.03, 11.82], [13.92, 12.09, 5.58], [13.86, 5.39, 1.29], [8.8, 4.02, 6.39], [3.44, 9.71, 0.08], [11.7, 5.58, 9.5], [9.35, 7.53, 11.17], [9.79, 3.37, 9.01], [12.94, 9.04, 8.89], [13.05, 4.47, 11.84], [1.33, 0.46, 11.13], [13.44, 3.85, 3.71], [3.48, 1.32, 8.94], [2.78, 5.24, 12.43]], "Te": [[10.33, 9.76, 13.52], [1.02, 0.89, 7.22], [1.75, 4.12, 4.81], [10.6, 2.77, 2.29], [10.0, 6.23, 3.17], [11.79, 1.57, 6.14], [2.91, 9.96, 6.69], [7.89, 5.73, 14.09], [4.11, 3.67, 1.22], [3.42, 12.5, 3.93], [6.77, 8.83, 11.42], [4.41, 7.09, 14.2], [7.95, 1.44, 13.33], [11.03, 13.06, 2.86], [0.16, 0.75, 3.03], [5.71, 5.5, 9.32], [1.11, 3.69, 10.45], [6.93, 0.67, 3.08], [10.28, 12.79, 10.57], [3.91, 7.48, 4.33], [10.63, 5.35, 13.66], [6.62, 4.79, 3.47], [6.15, 0.7, 10.26], [4.89, 1.88, 6.37], [8.0, 0.33, 7.33], [7.28, 8.58, 1.62], [6.65, 11.79, 14.06], [6.54, 10.38, 5.72], [13.9, 8.16, 12.67], [2.0, 7.89, 10.04]]}}, "density": {"method": "The volume that VASP's r²SCAN+rVV10 gave after the learned potential's quench.", "known_error": "It was about 4% under the measured density in 32 chalcogenide glasses and films.", "g_per_cm3": 5.62}, "thermal_conductivity": {"method": "Calculated by the harmonic theory of Allen and Feldman, in r²SCAN+rVV10 without spin, by our plane-wave PAW DFT code. That relaxed the cell's atoms again at its volume, to 0.003 eV/Å, and found its force constants by perturbation theory, at 300 eV and Γ. They were interpolated to 4×4×4 wavevectors. The long-ranged forces of the Born charges are left out in this cell, where the filled and empty levels at that k-point, which may be a defect's, lie within 0.5 eV, and the levels there are smeared by 0.05 eV. A mode's diffusivity sums its couplings to the others by the heat flux, and we gave that sum's delta function a Gaussian's standard deviation of 0.37 meV, which is four spacings of the lower half of the modes. The modes have Bose–Einstein statistics, and the structure is frozen at every temperature. Anharmonicity, the long free paths of sound waves, any electrons' heat and a film's interfaces are left out.", "known_error": "It usually reads low, and it failed its check on changes. For about 35 chalcogenide glasses and films at room temperature, it gave a median of about 0.75 of the measured value, and 0.6 to 1.15 for eight in ten. Most bulk selenides read about 0.7, as did Ge₂Sb₂Te₅, the best-measured film, while one laboratory's films and two Te-rich glasses mostly read high. It followed the changes among bulk Ge–Ga–Se glasses, but among like tellurides it did worse than assuming none. Other temperatures are unchecked, and many such glasses soften or crystallise below 600 K.", "at_300_k_w_per_m_k": 0.194, "along_x_y_and_z_at_300_k_w_per_m_k": [0.2, 0.192, 0.189], "by_temperature_w_per_m_k": {"100 K": 0.178, "150 K": 0.187, "200 K": 0.191, "250 K": 0.193, "300 K": 0.194, "400 K": 0.195, "500 K": 0.195, "600 K": 0.196}}, "run_times": ["r²SCAN+rVV10 relaxation, perturbation theory and Allen–Feldman sums in our DFT code (100 atoms): 930 s on 16 vCPUs (AMD EPYC)."]}